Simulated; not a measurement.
{"formula": "MnInAlS4", "space_group": "I-4", "property": "band gap", "method": {"name": "HSE06, without phonons or spin–orbit coupling", "program": "dft", "known_error": "In our tests on eight chalcogenides of divalent manganese, HSE06 missed the measured gap by 0.3 eV on average, and was about 1 eV too narrow in the one oxide."}, "notes": ["Whether the gap is direct is judged in the zone of the magnetic cell, which is twice as large as the crystal's primitive cell and folds its bands.", "Excitations within a partly filled d shell can absorb light far below this gap.", "HSE06 with spin–orbit coupling isn't set up here for magnets.", "Spin–orbit coupling, which is left out, may change this gap.", "The remaining notes are on the crystal's structure and ground state.", "r²SCAN can choose the wrong magnetic order, or give one to a crystal that really has none."], "values": {"band_gap_eV": 3.28, "gap_type": "direct", "least_direct_gap_eV": 3.28, "band_gap_with_spin_orbit_eV": null}, "structure": {"cell": {"a": 5.441, "c": 10.973}, "sites": [["Mn", "2a", 0, 0, 0], ["In", "2c", 0, 0.5, 0.25], ["Al", "2b", 0, 0, 0.5], ["S", "8g", 0.223, 0.2518, 0.6218]], "relaxed_in": "r²SCAN", "starting_structure": "a calculated one, made by putting other elements into a structure from the Materials Project or the Crystallography Open Database and relaxing it with the learned potential PET-OMat"}, "ground_state": {"method": "r²SCAN", "program": "dft", "energy_above_hull_meV_per_atom": 24, "band_gap_eV": 2.51, "magnetic_order": "antiferromagnetic"}, "run_times": {"this_property": ["HSE06 single point with band energies (14 atoms, 24 k-points, bands at 6 k-points, spin-polarised): 59 s on 16 vCPUs (AMD EPYC)."]}}